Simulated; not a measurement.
{"material": "amorphous SiO₂/largely crystalline HfO₂ with an oxide layer of 75% Ce and 25% Eu", "family": "dipole layers between amorphous silica and largely crystalline hafnia", "design": {"dopant": "Eu", "codopant": "Ce", "share": 75}, "added_cations_1e14_per_cm2": {"Ce": 5.44, "Eu": 1.81}, "method": "Learned potentials made this structure. NEP89 quenched the two films, and PET-MAD relaxed them, and then, with every mass set to 25 u, melted the middle of the stack at 5000 K, held it at 3200 K for 4.5 ps, cooled it to 1400 K in 9 ps and then to 100 K, and relaxed it. r²SCAN in VASP at 420 eV (PAW, Γ point, dipole correction) then relaxed it for up to 12 steps, towards 0.12 eV/Å. Atoms tagged 0 stayed where the potentials put them, and those tagged 2 moved as one body. A threshold shift is the vacuum step of a blank, which is the same stack with a layer of HfO₂, less this stack's. The learned potential is poor for open 4f shells, so it melted Y in place of Eu, and only the DFT relaxation tells the two apart. There Eu is trivalent, with its 4f electrons held in the core, so their levels are left out of the gap. Our DFT code has no PAW file of Eu, Gd or Yb with 4f in the core, so VASP calculated these cells. The undoped ones are our DFT code's.", "check_against_measurements": "This method missed its check: for six elements, differences between mean shifts were 0.32 V off, where 0.25 was allowed and predicting no change gives 0.44. That supports a large change's direction, and not its size. The other quantities are unchecked. No measured shift was compared for Ce. No measured shift was compared for Eu.", "limits": "There is no silicon channel, gate metal or fixed charge, and the layer was put at the interface by hand. The potentials have no explicit long-range electrostatics. PET-MAD's energies favour large dipoles more than r²SCAN's do, so it probably exaggerates differences between layers. The slab's free faces can set its gap. The melt's height is fixed by an assumed volume for each oxide, which the added thickness mostly repeats.", "note": "This is one small glass. Its step scatters from glass to glass by 0.6 to 1.2 V, depending on the layer, so only the mean of many is a prediction. A state's shares are of its weight inside VASP's PAW spheres, and another division would give other shares.", "zero_of_the_shifts": "The blank only adds HfO₂ to HfO₂, which should shift nothing, yet its vacuum step lies 0.26 ± 0.05 V from that of the stack with no layer, for an unknown cause. So the zero of these shifts is unsure by about that much, and those from the blank were mostly more negative than the measured ones.", "threshold_shift_of_all_cells_V": {"mean": -0.483, "standard_error": 0.062, "cells": 123, "mean_from_the_stack_with_no_layer": -0.203}, "r2SCAN": {"vacuum_step_hafnia_less_silica_eV": -0.587, "slab_gap_eV": 0.946, "highest_filled_state_shares": {"Si": 0.0, "O": 0.94, "Hf": 0.05, "Ce": 0.0, "Eu": 0.0}, "lowest_empty_state_shares": {"Si": 0.0, "O": 0.02, "Hf": 0.0, "Ce": 0.97, "Eu": 0.0}, "threshold_shift_V": -0.957, "largest_force_left_eV_per_angstrom": 0.116, "dopants": {"Ce": {"effective_coordination_number": 5.37, "oxygen_bond_angstrom": 2.278, "share_of_its_oxygens_on_Si": 0.24, "share_of_its_oxygens_on_Hf": 0.76}, "Eu": {"effective_coordination_number": 5.01, "oxygen_bond_angstrom": 2.29, "share_of_its_oxygens_on_Si": 0.4, "share_of_its_oxygens_on_Hf": 0.6}}, "Si_O_Si_bridges": 43, "oxygens_on_one_Si": 10, "O_O_bonds": 0}, "structure_from_the_learned_potentials": {"cell_angstrom": [10.5, 10.5, 29.0], "elements": "Si O Si Si Si O O O O Si O O Si O O O O O Si O O Si O O Si Si O Si O Si O O O O Si O O Si O Si O O O Si Si O Si Si Si O Si O O O Si O O O O O O O O Si O O O O O Si O O Hf O Hf O O O O O O Hf O O O Hf Hf O Hf O O Hf Hf Hf O O Hf O Hf O O Hf Hf Hf O Hf O O O Hf O O Hf Hf Hf O O O O O O Hf O O Hf O O O O O O O O O O Hf O O Hf Hf O O O O Ce O O O O O O O O O Ce O O O Ce Eu O O Eu O Ce Ce Ce", "tags": "00001001110001000001110011011001110110111000011011000011100110111100100022121212221221212222211121112112212222112212212112211122222111111211111111111111111111111111111", "positions_angstrom": [[8.664, 9.329, 6.018], [10.185, 8.838, 5.957], [7.684, 6.596, 5.871], [7.259, 2.282, 8.297], [4.773, 8.757, 11.741], [2.057, 10.131, 5.939], [5.978, 1.662, 7.504], [2.141, 5.857, 10.838], [3.996, 7.318, 11.72], [2.717, 2.326, 8.945], [9.453, 3.037, 5.025], [3.985, 9.291, 7.415], [4.941, 5.082, 6.045], [9.896, 10.055, 9.038], [10.035, 4.465, 7.274], [1.264, 8.725, 8.003], [8.048, 9.364, 7.538], [1.68, 3.224, 8.071], [7.469, 8.053, 8.338], [5.862, 6.203, 14.045], [3.482, 7.338, 9.121], [0.032, 9.873, 12.007], [6.226, 5.941, 5.528], [8.746, 0.332, 5.408], [5.164, 4.321, 8.975], [3.604, 6.421, 10.452], [8.416, 2.32, 7.182], [8.509, 10.255, 9.853], [4.125, 3.12, 9.051], [5.539, 1.998, 5.958], [4.389, 0.881, 5.687], [10.141, 5.978, 11.911], [0.113, 7.456, 9.844], [7.727, 1.138, 9.432], [3.386, 0.126, 6.729], [2.151, 2.0, 10.409], [0.216, 4.846, 9.634], [2.026, 5.938, 5.892], [6.242, 8.332, 12.318], [6.721, 7.542, 13.674], [6.696, 3.667, 8.977], [6.88, 1.986, 5.035], [7.811, 8.13, 5.27], [4.512, 8.522, 8.716], [0.859, 4.606, 8.188], [9.059, 10.456, 11.416], [6.768, 2.086, 15.152], [1.22, 8.806, 6.382], [0.542, 6.082, 10.597], [4.811, 5.33, 10.222], [9.922, 4.499, 5.645], [8.8, 5.603, 5.249], [1.813, 5.718, 7.493], [5.887, 7.891, 8.197], [9.835, 6.971, 13.153], [2.848, 3.546, 14.271], [4.043, 9.751, 12.774], [4.932, 5.23, 7.648], [3.539, 5.602, 5.426], [1.118, 9.594, 10.798], [0.395, 3.329, 13.127], [0.9, 5.006, 5.128], [4.796, 9.287, 10.163], [0.535, 8.959, 9.399], [7.791, 8.738, 9.813], [0.218, 6.47, 14.395], [4.967, 3.49, 5.734], [1.839, 7.519, 5.639], [10.304, 8.485, 12.779], [8.409, 1.913, 5.611], [7.998, 6.759, 7.486], [3.024, 1.074, 7.972], [6.254, 5.239, 22.45], [7.365, 3.489, 22.159], [7.622, 0.016, 19.799], [10.087, 10.487, 21.962], [2.1, 2.339, 16.639], [7.696, 1.74, 23.973], [6.589, 8.606, 14.893], [4.887, 1.737, 23.925], [10.086, 3.482, 21.957], [3.589, 10.486, 23.548], [9.769, 9.732, 15.868], [2.117, 10.486, 22.156], [7.367, 10.492, 22.16], [1.973, 5.44, 18.743], [1.002, 1.736, 22.438], [6.316, 2.501, 16.646], [1.004, 8.737, 22.441], [2.445, 8.738, 23.971], [2.444, 1.739, 23.964], [8.842, 3.487, 23.546], [1.004, 5.235, 22.44], [9.878, 3.339, 19.809], [8.287, 4.037, 18.855], [5.214, 8.159, 17.814], [6.254, 8.741, 22.448], [10.196, 2.138, 15.367], [9.896, 7.325, 19.915], [0.363, 6.886, 18.265], [4.838, 10.49, 21.965], [5.62, 6.96, 19.505], [7.816, 9.482, 16.208], [8.841, 10.489, 23.548], [7.698, 5.238, 23.975], [3.584, 9.631, 14.764], [10.139, 1.738, 23.918], [4.888, 5.238, 23.924], [2.116, 6.987, 22.157], [6.251, 1.74, 22.449], [4.489, 0.07, 16.272], [4.214, 3.227, 12.054], [3.59, 6.986, 23.549], [3.587, 3.487, 23.548], [0.37, 10.485, 19.738], [10.084, 6.986, 21.958], [4.888, 8.736, 23.921], [9.115, 1.39, 19.763], [2.445, 5.236, 23.97], [1.016, 1.88, 20.331], [6.284, 1.567, 20.151], [8.844, 6.987, 23.549], [7.698, 8.743, 23.975], [0.726, 3.643, 18.378], [2.288, 2.192, 18.664], [6.01, 5.141, 20.317], [4.836, 6.987, 21.965], [10.14, 5.235, 23.914], [4.836, 3.487, 21.966], [2.117, 3.488, 22.153], [10.14, 8.732, 23.917], [2.734, 0.158, 19.216], [9.194, 9.254, 19.499], [8.494, 7.576, 16.686], [0.958, 8.663, 20.367], [4.029, 2.216, 15.938], [0.515, 5.317, 20.314], [7.366, 6.99, 22.165], [0.868, 0.594, 15.91], [8.193, 5.752, 17.597], [4.277, 1.927, 18.046], [8.062, 6.766, 19.338], [2.622, 0.967, 14.625], [3.684, 6.514, 18.983], [5.132, 4.16, 13.518], [4.615, 4.273, 15.792], [3.23, 3.888, 19.191], [7.691, 0.756, 15.013], [2.11, 5.639, 16.709], [7.064, 10.313, 17.907], [1.815, 9.255, 15.711], [7.437, 3.19, 14.128], [0.627, 0.606, 17.885], [0.46, 0.539, 13.018], [0.764, 4.156, 15.415], [9.603, 4.969, 16.368], [5.296, 1.932, 14.367], [6.219, 8.862, 20.248], [2.243, 2.291, 12.591], [0.275, 7.679, 16.203], [6.179, 5.615, 17.76], [8.254, 7.041, 13.447], [9.226, 1.969, 13.488], [3.756, 7.654, 15.028], [4.631, 10.151, 18.496], [5.813, 3.439, 18.993], [4.405, 6.356, 16.39]]}, "structure_after_r2SCAN": {"cell_angstrom": [10.5, 10.5, 29.0], "elements": "Si O Si Si Si O O O O Si O O Si O O O O O Si O O Si O O Si Si O Si O Si O O O O Si O O Si O Si O O O Si Si O Si Si Si O Si O O O Si O O O O O O O O Si O O O O O Si O O Hf O Hf O O O O O O Hf O O O Hf Hf O Hf O O Hf Hf Hf O O Hf O Hf O O Hf Hf Hf O Hf O O O Hf O O Hf Hf Hf O O O O O O Hf O O Hf O O O O O O O O O O Hf O O Hf Hf O O O O Ce O O O O O O O O O Ce O O O Ce Eu O O Eu O Ce Ce Ce", "tags": "00001001110001000001110011011001110110111000011011000011100110111100100022121212221221212222211121112112212222112212212112211122222111111211111111111111111111111111111", "positions_angstrom": [[8.664, 9.329, 6.018], [10.185, 8.838, 5.957], [7.684, 6.596, 5.871], [7.259, 2.282, 8.297], [4.861, 8.8, 11.723], [2.057, 10.131, 5.939], [5.978, 1.662, 7.504], [2.164, 5.908, 10.889], [4.08, 7.356, 11.729], [2.73, 2.332, 8.933], [9.453, 3.037, 5.025], [3.985, 9.291, 7.415], [4.941, 5.082, 6.045], [9.908, 10.072, 9.014], [10.035, 4.465, 7.274], [1.264, 8.725, 8.003], [8.048, 9.364, 7.538], [1.68, 3.224, 8.071], [7.469, 8.053, 8.338], [6.01, 6.386, 14.125], [3.474, 7.358, 9.145], [0.139, 9.966, 11.972], [6.226, 5.941, 5.528], [8.746, 0.332, 5.408], [5.168, 4.334, 8.98], [3.631, 6.453, 10.481], [8.416, 2.32, 7.182], [8.535, 10.267, 9.853], [4.129, 3.136, 9.04], [5.539, 1.998, 5.958], [4.389, 0.881, 5.687], [10.117, 6.044, 11.88], [0.144, 7.486, 9.85], [7.735, 1.142, 9.431], [3.386, 0.126, 6.729], [2.182, 2.006, 10.4], [0.251, 4.87, 9.643], [2.026, 5.938, 5.892], [6.341, 8.386, 12.282], [6.859, 7.708, 13.683], [6.7, 3.669, 8.983], [6.88, 1.986, 5.035], [7.811, 8.13, 5.27], [4.512, 8.522, 8.716], [0.859, 4.606, 8.188], [9.14, 10.499, 11.396], [6.999, 2.314, 15.117], [1.22, 8.806, 6.382], [0.569, 6.116, 10.599], [4.831, 5.365, 10.211], [9.922, 4.499, 5.645], [8.8, 5.603, 5.249], [1.813, 5.718, 7.493], [5.887, 7.891, 8.197], [9.952, 7.071, 13.12], [3.091, 3.699, 14.251], [4.162, 9.837, 12.733], [4.932, 5.23, 7.648], [3.539, 5.602, 5.426], [1.187, 9.651, 10.742], [0.656, 3.507, 13.064], [0.9, 5.006, 5.128], [4.837, 9.306, 10.141], [0.553, 8.987, 9.39], [7.823, 8.742, 9.809], [0.42, 6.541, 14.285], [4.967, 3.49, 5.734], [1.839, 7.519, 5.639], [10.451, 8.581, 12.767], [8.409, 1.913, 5.611], [7.998, 6.759, 7.486], [3.024, 1.074, 7.972], [6.518, 5.487, 22.324], [7.63, 3.737, 22.033], [7.887, 0.265, 19.699], [10.351, 10.735, 21.836], [2.3, 2.494, 16.549], [7.96, 1.988, 23.847], [6.753, 8.849, 14.833], [5.151, 1.985, 23.799], [10.35, 3.73, 21.832], [3.854, 10.734, 23.422], [9.974, 9.951, 15.752], [2.381, 10.734, 22.03], [7.631, 10.739, 22.034], [2.214, 5.658, 18.654], [1.266, 1.984, 22.313], [6.602, 2.72, 16.622], [1.268, 8.984, 22.315], [2.709, 8.986, 23.845], [2.709, 1.987, 23.839], [9.106, 3.735, 23.42], [1.268, 5.483, 22.314], [10.13, 3.576, 19.711], [8.544, 4.297, 18.781], [5.408, 8.413, 17.764], [6.519, 8.989, 22.322], [10.424, 2.342, 15.263], [10.149, 7.573, 19.822], [0.584, 7.077, 18.179], [5.102, 10.737, 21.84], [5.929, 7.215, 19.402], [8.035, 9.7, 16.122], [9.105, 10.737, 23.422], [7.962, 5.486, 23.85], [3.783, 9.811, 14.736], [10.403, 1.986, 23.792], [5.152, 5.486, 23.798], [2.38, 7.234, 22.032], [6.515, 1.988, 22.323], [4.702, 0.29, 16.208], [4.388, 3.35, 12.019], [3.854, 7.234, 23.424], [3.852, 3.734, 23.423], [0.601, 10.725, 19.663], [10.348, 7.234, 21.832], [5.152, 8.984, 23.795], [9.35, 1.646, 19.68], [2.709, 5.484, 23.844], [1.257, 2.127, 20.221], [6.514, 1.806, 20.009], [9.108, 7.235, 23.423], [7.962, 8.991, 23.849], [0.984, 3.872, 18.277], [2.509, 2.418, 18.564], [6.265, 5.391, 20.206], [5.101, 7.235, 21.839], [10.404, 5.483, 23.789], [5.101, 3.735, 21.84], [2.381, 3.736, 22.027], [10.404, 8.98, 23.791], [2.943, 0.411, 19.1], [9.429, 9.491, 19.442], [8.688, 7.808, 16.594], [1.199, 8.896, 20.245], [4.214, 2.4, 15.858], [0.784, 5.554, 20.209], [7.63, 7.238, 22.039], [1.049, 0.782, 15.853], [8.444, 5.985, 17.527], [4.495, 2.156, 17.948], [8.298, 7.03, 19.232], [2.824, 1.13, 14.53], [3.964, 6.675, 18.84], [5.299, 4.338, 13.506], [4.837, 4.424, 15.782], [3.48, 4.101, 19.081], [7.906, 0.979, 14.946], [2.364, 5.832, 16.628], [7.324, 10.519, 17.815], [2.047, 9.492, 15.717], [7.624, 3.434, 14.078], [0.797, 0.827, 17.807], [0.615, 0.654, 12.934], [0.995, 4.331, 15.332], [9.863, 5.233, 16.312], [5.524, 2.134, 14.33], [6.484, 9.107, 20.137], [2.461, 2.388, 12.547], [0.506, 7.851, 16.089], [6.441, 5.872, 17.66], [8.391, 7.196, 13.487], [9.408, 2.172, 13.344], [3.908, 7.852, 14.986], [4.876, 10.41, 18.43], [5.998, 3.683, 18.898], [4.605, 6.551, 16.362]]}, "run_times": ["melt and quench of 2 cells with the learned potential PET-MAD, 64 runs (167 atoms): 2,068 to 5,262 s each on 4 vCPUs (AMD EPYC, Intel Xeon).", "r²SCAN relaxation in VASP, 128 runs (167 atoms): 1,281 to 13,931 s each on 16 vCPUs (AMD EPYC, Intel Xeon).", "HSE06 single point in VASP, 4 runs (167 atoms): 1,666 to 3,541 s each on 16 vCPUs (AMD EPYC, Intel Xeon)."]}